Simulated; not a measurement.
{"fragment": "CH3CHC", "formula": "C3H4", "face": "Al₃Ta(110)", "about": "Part of a network of reactions for the thermal atomic layer deposition of Al3Ta on itself. The slab was cut from the crystal at rev-vdW-DF2's lattice (a = 3.846, c = 8.550 Å), and is 8.1 Å thick, with its lowest 57% of atoms held and Al outermost. In rev-vdW-DF2 it had the lowest surface energy of 23 endings of 9 low-index faces that aren't polar, each in its smallest cell, at chemical potentials midway between those of the film's equilibria with its two neighbouring solids. In rev-vdW-DF2's tests of this slab with Cl, CO and an adatom, a finer k-mesh than the energies' moved an energy of adsorption by up to 0.01 eV (0.7%), a wider cell (where the site was the same) by 0.01 eV (0.6%), and more held layers by 0.04 eV (2.3%), where the percentages are of those energies' mean size.", "method": "Plane-wave PAW DFT. rev-vdW-DF2 made the structures and vibrations, from starts that learned potentials proposed, and r²SCAN+rVV10, optB88-vdW and RPBE are single points on those structures. optB88-vdW is close kin to rev-vdW-DF2, so their agreement shows little, and RPBE has no dispersion, so it binds large fragments too weakly. A star marks what is adsorbed. Each fragment is alone in its cell on a clean face, where a film that grows is crowded and rough. Energies are electronic, with no zero-point energy unless they say so. The slab is Al66Ta18, with its lowest 48 atoms held, in a cell of 1.40 nm² by 25 Å, with a dipole correction. Its k-mesh is 2×2 shifted for structures and 3×3 for energies, which are extrapolated from a Gaussian smearing of 0.2 eV. Each energy had a search for lower electronic states. rev-vdW-DF2's also tested for a magnet, and the other methods have spin only where it found one. Free molecules and solids were relaxed in rev-vdW-DF2 too, in cells and meshes of their own, and each method has one cutoff for them and the slab. Atoms count as bonded within 1.22 times the sum of their covalent radii plus 0.1 Å, and hollows of different stacking aren't told apart. Wavenumbers are with the slab held still, so by the reduced mass the stretch of a bond to one of its atoms is too low, by up to about half where that atom is much the lighter.", "search": "The learned potential PET-MAD relaxed 112 starts, which were made by docking it at random sites. It then tried 64 changes to the lowest. Another learned potential relaxed 144 more starts. DFT relaxed 4 of the proposed structures.", "known_errors": ["Against 9 binding energies of H, O and small molecules on Ru, Rh and Ir, derived from measurements, the mean absolute error was 0.33 eV (29% of the mean size) in rev-vdW-DF2, 0.49 (43%) in r²SCAN+rVV10, 0.33 (29%) in optB88-vdW and 0.29 (25%) in RPBE. In rev-vdW-DF2, all of them were too strong. RPBE's error is mostly that of NH₃ and two alkanes, which it binds too weakly or not at all. In rev-vdW-DF2, 7 differences between them of over 0.2 eV (0.61 on average) were 25% off, and 100% had the right sign. So rev-vdW-DF2 missed our pass mark (0.2 eV and 25%, with differences under 50% off and 85% right in sign). Trends between faces are barely tested. No measured case had a halogen, a precursor or a large ligand, or was on Mo or a compound.", "A random 75 early fragments were searched again, about three times as hard and from another seed. In rev-vdW-DF2 that found a state over 0.1 eV lower (3% of a mean formation energy) in 6 of them, by at most 0.8 eV. The larger ones among them had had about 50 to 65 starts on PET-MAD, where later ones have 112."], "formation_energy_eV": {"reaction": "3 CH4(g) → CH3CHC* + 4 H2(g)", "rev-vdW-DF2": 2.96, "r²SCAN+rVV10": 3.35, "optB88-vdW": 2.9, "RPBE": 3.83, "range": "0.93 eV, 29% of their mean size (0.45 eV without RPBE)", "signs": "agree"}, "in_rev-vdW-DF2": {"bonded": "C to 2 Al and 1 Ta; C to 1 Al", "bonds_to_the_slab_Å": {"C1–Al(s)": [1.95, 2.05], "C1–Ta(s)": [2.24], "C2–Al(s)": [2.29]}, "own_bonds_Å": {"C1–C2": 1.39, "C2–H3": 1.11, "C2–C4": 1.5, "C4–H5": 1.1, "C4–H6": 1.1, "C4–H7": 1.1}, "bader_charge_e": -1.64, "bader_charges_e": {"C1": -1.45, "C2": -0.23, "H3": 0.0, "C4": 0.02, "H5": 0.01, "H6": -0.0, "H7": 0.0}, "work_function_eV": {"clean": 4.01, "with_it": 3.85}, "d_band_centre_of_the_bonded_atoms_when_clean_eV": 0.47, "largest_move_of_a_slab_atom_Å": 0.21, "wavenumbers_cm-1": "87 101 156 226 259 417 473 560 763 898 1000 1062 1246 1348 1398 1419 1445 2877 2912 2967 2999", "poses_and_their_eV_above_it_on_the_structures_mesh": [["C to 2 Al and 1 Ta; C to 1 Al", 0.0], ["C to 2 Al and 1 Ta", 0.08], ["C to 2 Al and 1 Ta; C to 1 Al", 0.09], ["C to 3 Al and 1 Ta; C to 1 Al", 0.35]], "structure_Å": "C1 0.00 0.00 0.79; C2 -0.77 0.07 1.94; H3 -1.54 -0.71 2.11; C4 -0.48 0.94 3.13; H5 0.05 0.36 3.91; H6 0.15 1.80 2.86; H7 -1.41 1.32 3.60; Ta(s) -0.08 -1.09 -1.17; Al(s) -1.58 1.08 0.05; Al(s) 1.43 1.13 0.09"}, "run_times": ["a search for a fragment's poses with the learned potential PET-MAD (91 atoms): 449 s on 16 vCPUs (AMD EPYC).", "relaxations with a learned potential, and not DFT (91 atoms): 33 s on one shared H100.", "rev-vdW-DF2 relaxation of a slab, 5 runs (84 to 91 atoms): 35 to 304 s each on 16 vCPUs (AMD EPYC, Intel Xeon).", "rev-vdW-DF2 single point on a slab, with a search for lower electronic states, 4 runs (84 to 91 atoms): 18 to 326 s each on 16 vCPUs (AMD EPYC, Intel Xeon).", "r²SCAN+rVV10 single point on a slab, with a search for lower electronic states, 2 runs (84 to 91 atoms): 126 to 193 s each on 16 vCPUs (AMD EPYC, Intel Xeon).", "optB88-vdW single point on a slab, with a search for lower electronic states, 2 runs (84 to 91 atoms): 29 to 124 s each on 16 vCPUs (AMD EPYC, Intel Xeon).", "RPBE single point on a slab, with a search for lower electronic states, 2 runs (84 to 91 atoms): 28 to 44 s each on 16 vCPUs (AMD EPYC).", "rev-vdW-DF2 force constants of an adsorbate by finite differences in the DFT code, 2 runs (91 atoms): 730 to 770 s each on 16 vCPUs (Intel Xeon)."]}